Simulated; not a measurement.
{"material": "TaRu on Si(110)", "family": "metallic compounds on silicon and germanium", "design": {"semiconductor": "Si", "face": "(110)", "contact": "TaRu"}, "name": "TaRu on Si(110)", "semiconductor": "Si", "semiconductor_face": "(110)", "contact": "TaRu", "contact_structure": "relaxed from COD 1523017", "contact_space_group": "P4/mmm", "spin": "none, so any magnetic order is left out", "terminating_element": null, "segregated_element": null, "method": "Periodic cells of alternating semiconductor and contact, each with two interfaces and its own orientation of the contact, which takes the strain. The learned potential PET-MAD chose each cell's endings and arrangement. Our DFT code then relaxed all but the semiconductor's middle in r²SCAN (PAW, 480 eV). A barrier joins r²SCAN's Fermi level to the bulk's HSE06 band edges through the electrostatic potential in that middle, with spin–orbit coupling in the valence edge. It and the interface energy are means of the cell's two interfaces. The interface energy is against the bulk semiconductor and the strained contact, whose strain energy is the learned potential's, at the chemical potentials given, which are in the middle of any range that is left free, and against the pure element for any added atoms. That with no reservoir has each cell at the potentials that favour it least, of those that the two crystals allow. A relaxation has settled once its forces are under 0.12 eV/Å and the next step promises under 0.03 eV, or once they are under 0.35 eV/Å and two steps have gained under 0.03 eV.", "check_against_measurements": {"summary": "This method failed its comparison with measurements on such contacts. Against published barriers of 12 compound contacts on Si and Ge, half of them sputtered nitrides and most with one reading, it was 0.30 eV off (root mean square). The difference between two contacts was 0.36 eV off, which is worse than the 0.26 eV of predicting none, and had the right sign in only 7 of 18 pairs that differ by 0.2 eV or more. Three of the nitrides, including the worst miss, had an amorphous layer at the interface, which the calculation lacks, but it fails without them too. SiGe and interface energies are unchecked. So these values are this method's, and aren't known to be a real contact's.", "properties": {}}, "notes": ["every interface is clean and at 0 K; the search lets the outer 3 to 4 Å of each crystal mix, which for a reactive metal can take up most or all of the contact, as that may be only 11 Å thick", "the search is short and can miss the lowest arrangement, and the barriers have no image lowering or band bending", "the k-mesh is shifted to leave out the zone's centre, so states at a band's very edge aren't sampled; a negative barrier means that the Fermi level lies in the band, and its size is rough", "VASP supplied the band edges' small steps from the k-mesh to the true extrema, and the spin–orbit shift"], "caution": "Some of these results are doubtful; see the notes after them.", "electron_barrier_eV": 0.53, "hole_barrier_eV": 0.59, "hse06_band_gap_eV": 1.12, "interface_energy_J_per_m2": -0.02, "interface_energy_with_no_reservoir_J_per_m2": 0.3, "values_are": "means over the cells", "cells_without_a_result": 0, "barrier_standard_error_eV": 0.07, "barrier_standard_error_is": "from the 0.14 eV by which such a contact's cells usually scatter", "chemical_potentials_against_the_elements_eV": {"Si": 0.0, "Ta": -0.35, "Ru": -0.35}, "cells": [{"contact_face": "(001)", "contact_strains_percent": [3.1, -2.8], "area_angstrom2": 83.7, "formula": "Ru47Si106Ta36", "electron_barrier_eV": 0.52, "hole_barrier_eV": 0.6, "interface_energy_J_per_m2": -0.3, "k_mesh": [4, 4, 1], "largest_force_eV_per_angstrom": 0.08, "relaxation_settled": true, "thickest_mixed_layer_angstrom": 1.5, "contact_atoms": 83, "contact_atoms_over_3.6_angstrom_from_the_semiconductors": 45, "structure_from_the_learned_potential": {"lattice_angstrom": [[7.693, 5.44, 0.0], [-7.693, 5.44, 0.0], [0.348, 0.592, 40.067]], "species": ["Ta", "Ta", "Ta", "Ta", "Ta", "Ta", "Ta", "Ta", "Ta", "Ru", "Ru", "Ru", "Ru", "Ru", "Ru", "Ru", "Ru", "Ru", "Si", "Si", "Si", "Si", "Si", "Si", "Si", "Si", "Si", "Ru", "Si", "Si", "Si", "Si", "Si", "Si", "Si", "Si", "Si", "Si", "Si", "Si", "Si", "Si", "Si", "Si", "Si", "Si", "Si", "Si", "Si", "Si", "Si", "Si", "Si", "Si", "Si", "Si", "Si", "Si", "Si", "Si", "Si", "Si", "Si", "Si", "Si", "Si", "Si", "Si", "Si", "Si", "Si", "Si", "Si", "Si", "Si", "Si", "Si", "Si", "Si", "Si", "Si", "Si", "Si", "Si", "Si", "Si", "Si", "Si", "Si", "Si", "Si", "Si", "Si", "Si", "Si", "Si", "Si", "Si", "Si", "Si", "Si", "Si", "Si", "Si", "Si", "Si", "Si", "Si", "Si", "Si", "Si", "Si", "Si", "Si", "Si", "Si", "Ru", "Si", "Si", "Si", "Si", "Si", "Si", "Si", "Si", "Si", "Ru", "Ru", "Ru", "Ru", "Ru", "Ru", "Ru", "Ru", "Ru", "Ta", "Ta", "Ta", "Ta", "Ta", "Ta", "Ta", "Ta", "Ta", "Ru", "Ru", "Ru", "Ru", "Ru", "Ru", "Ru", "Ru", "Ru", "Ta", "Ta", "Ta", "Ta", "Ta", "Ta", "Ta", "Ta", "Ta", "Ru", "Ru", "Ru", "Ru", "Ru", "Ru", "Ru", "Ru", "Ru", "Ta", "Ta", "Ta", "Ta", "Ta", "Ta", "Ta", "Ta", "Ta", "Ru", "Ru", "Ru", "Ru", "Ru", "Ru", "Ru", "Ru", "Ru"], "cartesian_positions_angstrom": [[0.289, 5.453, -14.983], [-1.518, 3.008, -14.933], [1.19, 0.864, -14.923], [2.875, 3.456, -14.932], [4.514, 6.022, -14.922], [-2.17, 6.899, -14.904], [-3.98, 4.505, -14.901], [2.016, 7.774, -14.917], [-0.429, 9.309, -14.873], [0.688, 3.172, -13.4], [2.411, 5.587, -13.296], [-4.317, 6.733, -13.285], [-0.997, 0.724, -13.293], [-1.82, 4.94, -13.048], [-3.52, 2.514, -12.932], [-0.105, 7.403, -12.956], [-6.068, 4.372, -12.93], [5.026, 3.725, -13.235], [1.18, 1.189, -12.028], [0.35, 5.134, -11.977], [2.793, 3.436, -11.992], [4.519, 5.695, -11.934], [-2.29, 7.159, -11.885], [-3.919, 4.682, -11.821], [2.038, 7.648, -11.801], [-1.287, 2.684, -11.752], [-0.566, 9.648, -11.8], [0.921, 3.12, -10.589], [-1.94, 6.671, -9.602], [4.034, 5.708, -9.614], [-3.865, 5.348, -9.561], [0.137, 5.464, -9.57], [2.016, 6.895, -9.554], [-0.169, 10.646, -9.573], [-1.682, 1.58, -9.556], [-5.902, 6.522, -9.565], [3.897, 4.1, -7.836], [1.921, 2.753, -7.839], [-1.953, 8.09, -7.714], [0.049, 4.134, -7.643], [-3.837, 4.049, -7.637], [1.929, 8.183, -7.63], [-0.053, 9.428, -7.616], [-1.854, 2.793, -7.598], [1.953, 6.787, -5.751], [-1.943, 6.787, -5.76], [-1.922, 1.347, -5.756], [1.922, 1.397, -5.825], [-3.865, 5.451, -5.757], [0.003, 0.008, -5.771], [0.016, 5.479, -5.726], [3.857, 5.397, -5.819], [-3.846, 4.08, -3.846], [0.0, 9.519, -3.846], [0.0, 4.08, -3.846], [3.846, 4.08, -3.846], [-1.923, 8.159, -3.846], [1.923, 2.72, -3.846], [1.923, 8.159, -3.846], [-1.923, 2.72, -3.846], [-1.923, 6.8, -1.923], [1.923, 1.36, -1.923], [1.923, 6.8, -1.923], [-1.923, 1.36, -1.923], [-7.693, 5.44, -1.923], [3.846, 5.44, -1.923], [-3.846, 5.44, -1.923], [0.0, 5.44, -1.923], [0.0, 9.519, 0.0], [3.846, 4.08, 0.0], [-3.846, 4.08, 0.0], [0.0, 4.08, 0.0], [1.923, 2.72, 0.0], [-1.923, 2.72, 0.0], [-1.923, 8.159, 0.0], [1.923, 8.159, 0.0], [1.923, 1.36, 1.923], [-1.923, 1.36, 1.923], [-1.923, 6.8, 1.923], [1.923, 6.8, 1.923], [3.846, 5.44, 1.923], [0.0, 5.44, 1.923], [-7.693, 5.44, 1.923], [-3.846, 5.44, 1.923], [3.846, 4.08, 3.846], [0.0, 4.08, 3.846], [0.0, 9.519, 3.846], [-3.846, 4.08, 3.846], [-1.923, 2.72, 3.846], [1.923, 8.159, 3.846], [1.923, 2.72, 3.846], [-1.923, 8.159, 3.846], [-1.929, 1.389, 5.819], [1.918, 6.786, 5.756], [1.901, 1.346, 5.76], [-1.903, 6.783, 5.753], [0.005, 5.395, 5.827], [-3.834, 5.473, 5.729], [3.838, 5.448, 5.765], [-0.023, 0.01, 5.756], [3.776, 3.995, 7.613], [1.974, 8.231, 7.6], [-1.945, 8.179, 7.634], [-0.016, 9.478, 7.628], [-3.798, 4.108, 7.636], [1.883, 2.642, 7.724], [0.041, 4.1, 7.852], [-1.922, 2.732, 7.834], [5.653, 6.536, 9.588], [3.689, 5.226, 9.566], [2.156, 7.04, 9.575], [-1.854, 6.904, 9.569], [-3.704, 5.426, 9.567], [-0.026, 10.727, 9.588], [-5.778, 6.592, 9.557], [0.166, 5.751, 9.605], [-3.051, 3.121, 10.601], [2.446, 8.157, 11.801], [3.286, 4.19, 11.746], [-1.811, 7.607, 11.843], [-0.068, 9.978, 11.841], [1.585, 1.585, 11.828], [0.533, 5.806, 11.944], [-1.154, 3.524, 11.956], [-3.551, 5.111, 12.003], [4.926, 6.592, 12.021], [5.428, 4.348, 12.949], [1.143, 3.694, 12.906], [0.249, 7.933, 13.202], [-4.0, 7.388, 12.951], [-5.728, 4.929, 13.212], [2.8, 6.129, 13.27], [-0.526, 1.283, 13.063], [-1.505, 5.568, 13.379], [-3.18, 3.121, 13.407], [3.247, 3.896, 14.891], [-1.984, 7.856, 14.907], [-0.229, 10.235, 14.898], [1.522, 1.737, 14.902], [0.703, 5.662, 14.911], [-0.938, 3.25, 14.943], [5.0, 6.261, 14.962], [2.356, 8.261, 14.897], [-3.668, 5.436, 14.949], [5.404, 4.313, 16.822], [-0.651, 1.312, 16.824], [1.074, 3.728, 16.8], [0.232, 7.941, 16.335], [-5.768, 4.945, 16.43], [-4.027, 7.353, 16.804], [2.802, 6.126, 16.421], [-3.192, 3.135, 16.388], [-1.474, 5.545, 16.416], [-0.024, 9.882, 18.326], [1.52, 1.506, 18.331], [3.222, 4.133, 18.329], [2.37, 8.262, 18.326], [-3.664, 5.046, 18.329], [-1.783, 7.475, 18.324], [4.767, 6.638, 18.328], [-1.168, 3.608, 18.327], [0.716, 6.036, 18.319], [5.397, 4.325, 19.814], [-0.657, 1.316, 19.816], [1.071, 3.726, 19.818], [0.219, 7.955, 20.258], [-5.77, 4.955, 20.22], [-4.021, 7.351, 19.825], [2.807, 6.129, 20.203], [-3.179, 3.128, 20.269], [-1.468, 5.54, 20.226], [-0.286, 10.263, 21.734], [1.512, 1.772, 21.74], [3.245, 3.92, 21.76], [2.368, 8.24, 21.753], [-3.642, 5.398, 21.73], [-2.03, 7.849, 21.729], [4.984, 6.262, 21.76], [-0.937, 3.236, 21.734], [0.718, 5.669, 21.744], [5.393, 4.326, 23.73], [-0.643, 1.306, 23.701], [1.065, 3.717, 23.668], [0.201, 7.977, 23.25], [-5.766, 4.948, 23.29], [-4.023, 7.345, 23.666], [2.802, 6.143, 23.448], [-3.172, 3.135, 23.267], [-1.471, 5.546, 23.256]]}, "structure_relaxed_in_r2scan": {"lattice_angstrom": [[7.693, 5.44, 0.0], [-7.693, 5.44, 0.0], [0.397, 0.612, 40.003]], "species": ["Ta", "Ta", "Ta", "Ta", "Ta", "Ta", "Ta", "Ta", "Ta", "Ru", "Ru", "Ru", "Ru", "Ru", "Ru", "Ru", "Ru", "Ru", "Si", "Si", "Si", "Si", "Si", "Si", "Si", "Si", "Si", "Ru", "Si", "Si", "Si", "Si", "Si", "Si", "Si", "Si", "Si", "Si", "Si", "Si", "Si", "Si", "Si", "Si", "Si", "Si", "Si", "Si", "Si", "Si", "Si", "Si", "Si", "Si", "Si", "Si", "Si", "Si", "Si", "Si", "Si", "Si", "Si", "Si", "Si", "Si", "Si", "Si", "Si", "Si", "Si", "Si", "Si", "Si", "Si", "Si", "Si", "Si", "Si", "Si", "Si", "Si", "Si", "Si", "Si", "Si", "Si", "Si", "Si", "Si", "Si", "Si", "Si", "Si", "Si", "Si", "Si", "Si", "Si", "Si", "Si", "Si", "Si", "Si", "Si", "Si", "Si", "Si", "Si", "Si", "Si", "Si", "Si", "Si", "Si", "Si", "Ru", "Si", "Si", "Si", "Si", "Si", "Si", "Si", "Si", "Si", "Ru", "Ru", "Ru", "Ru", "Ru", "Ru", "Ru", "Ru", "Ru", "Ta", "Ta", "Ta", "Ta", "Ta", "Ta", "Ta", "Ta", "Ta", "Ru", "Ru", "Ru", "Ru", "Ru", "Ru", "Ru", "Ru", "Ru", "Ta", "Ta", "Ta", "Ta", "Ta", "Ta", "Ta", "Ta", "Ta", "Ru", "Ru", "Ru", "Ru", "Ru", "Ru", "Ru", "Ru", "Ru", "Ta", "Ta", "Ta", "Ta", "Ta", "Ta", "Ta", "Ta", "Ta", "Ru", "Ru", "Ru", "Ru", "Ru", "Ru", "Ru", "Ru", "Ru"], "cartesian_positions_angstrom": [[0.185, 5.33, -15.001], [-1.508, 2.886, -14.932], [1.134, 0.93, -14.899], [2.957, 3.431, -14.979], [4.543, 5.889, -14.978], [-2.213, 6.987, -14.969], [-3.898, 4.573, -14.928], [1.985, 7.663, -14.968], [-0.634, 9.314, -14.918], [0.699, 3.12, -13.323], [2.392, 5.54, -13.315], [-4.364, 6.729, -13.243], [-1.017, 0.679, -13.212], [-1.831, 4.868, -13.029], [-3.546, 2.474, -13.014], [-0.122, 7.381, -12.995], [-6.106, 4.349, -13.081], [4.998, 3.693, -13.015], [1.158, 1.105, -12.017], [0.356, 5.133, -11.974], [2.781, 3.418, -11.964], [4.433, 5.733, -11.913], [-2.282, 7.059, -11.871], [-3.983, 4.619, -11.845], [2.012, 7.64, -11.843], [-1.343, 2.68, -11.775], [-0.515, 9.589, -11.777], [0.925, 3.073, -10.533], [-1.947, 6.613, -9.594], [4.035, 5.78, -9.592], [-3.901, 5.295, -9.583], [0.15, 5.444, -9.571], [1.991, 6.933, -9.585], [-0.181, 10.584, -9.583], [-1.65, 1.589, -9.546], [-5.926, 6.489, -9.546], [3.906, 4.109, -7.857], [1.93, 2.763, -7.841], [-1.96, 8.067, -7.714], [0.04, 4.148, -7.624], [-3.852, 4.03, -7.633], [1.906, 8.178, -7.628], [-0.071, 9.418, -7.595], [-1.852, 2.797, -7.587], [1.951, 6.784, -5.749], [-1.956, 6.78, -5.757], [-1.924, 1.34, -5.751], [1.922, 1.389, -5.83], [-3.867, 5.438, -5.762], [-0.0, 0.006, -5.769], [0.017, 5.487, -5.714], [3.855, 5.392, -5.823], [-3.846, 4.08, -3.846], [0.0, 9.519, -3.846], [0.0, 4.08, -3.846], [3.846, 4.08, -3.846], [-1.923, 8.159, -3.846], [1.923, 2.72, -3.846], [1.923, 8.159, -3.846], [-1.923, 2.72, -3.846], [-1.923, 6.8, -1.923], [1.923, 1.36, -1.923], [1.923, 6.8, -1.923], [-1.923, 1.36, -1.923], [-7.693, 5.44, -1.923], [3.846, 5.44, -1.923], [-3.846, 5.44, -1.923], [0.0, 5.44, -1.923], [0.0, 9.519, 0.0], [3.846, 4.08, 0.0], [-3.846, 4.08, 0.0], [0.0, 4.08, 0.0], [1.923, 2.72, 0.0], [-1.923, 2.72, 0.0], [-1.923, 8.159, 0.0], [1.923, 8.159, 0.0], [1.923, 1.36, 1.923], [-1.923, 1.36, 1.923], [-1.923, 6.8, 1.923], [1.923, 6.8, 1.923], [3.846, 5.44, 1.923], [0.0, 5.44, 1.923], [-7.693, 5.44, 1.923], [-3.846, 5.44, 1.923], [3.846, 4.08, 3.846], [0.0, 4.08, 3.846], [0.0, 9.519, 3.846], [-3.846, 4.08, 3.846], [-1.923, 2.72, 3.846], [1.923, 8.159, 3.846], [1.923, 2.72, 3.846], [-1.923, 8.159, 3.846], [-1.92, 1.385, 5.823], [1.922, 6.785, 5.751], [1.903, 1.348, 5.758], [-1.896, 6.782, 5.749], [0.01, 5.396, 5.827], [-3.826, 5.479, 5.72], [3.846, 5.448, 5.766], [-0.01, 0.006, 5.756], [3.782, 3.987, 7.602], [1.991, 8.235, 7.59], [-1.942, 8.176, 7.622], [-0.01, 9.468, 7.614], [-3.796, 4.128, 7.622], [1.885, 2.638, 7.717], [0.046, 4.107, 7.858], [-1.911, 2.74, 7.841], [5.631, 6.504, 9.585], [3.662, 5.174, 9.586], [2.174, 7.042, 9.557], [-1.867, 6.926, 9.574], [-3.7, 5.433, 9.559], [-0.047, 10.714, 9.576], [-5.786, 6.593, 9.57], [0.177, 5.786, 9.588], [-2.974, 3.088, 10.539], [2.431, 8.128, 11.799], [3.251, 4.152, 11.746], [-1.855, 7.598, 11.841], [-0.13, 9.952, 11.818], [1.587, 1.611, 11.832], [0.534, 5.788, 11.924], [-1.138, 3.535, 11.949], [-3.54, 5.125, 11.973], [4.875, 6.557, 12.02], [5.387, 4.34, 12.977], [1.108, 3.696, 12.949], [0.239, 7.918, 13.13], [-4.008, 7.369, 12.991], [-5.727, 4.87, 13.046], [2.787, 6.119, 13.23], [-0.555, 1.277, 13.026], [-1.514, 5.551, 13.32], [-3.193, 3.115, 13.34], [3.186, 3.881, 14.932], [-1.954, 7.812, 14.92], [-0.177, 10.193, 14.938], [1.504, 1.617, 14.964], [0.683, 5.732, 14.922], [-0.936, 3.262, 14.947], [5.002, 6.278, 14.962], [2.332, 8.32, 14.914], [-3.724, 5.406, 14.965], [5.362, 4.323, 16.789], [-0.636, 1.28, 16.757], [1.095, 3.73, 16.704], [0.224, 7.928, 16.378], [-5.76, 4.914, 16.671], [-4.031, 7.373, 16.748], [2.802, 6.145, 16.389], [-3.181, 3.116, 16.352], [-1.501, 5.538, 16.362], [-0.184, 9.897, 18.313], [1.519, 1.598, 18.278], [3.215, 4.194, 18.321], [2.385, 8.127, 18.312], [-3.552, 5.062, 18.283], [-1.812, 7.47, 18.314], [4.841, 6.623, 18.32], [-1.128, 3.578, 18.29], [0.647, 5.958, 18.306], [5.366, 4.332, 19.998], [-0.624, 1.3, 19.798], [1.09, 3.72, 19.814], [0.222, 7.941, 20.2], [-5.751, 4.922, 19.833], [-4.032, 7.35, 19.799], [2.816, 6.147, 20.228], [-3.161, 3.137, 20.22], [-1.486, 5.507, 20.209], [-0.082, 10.266, 21.652], [1.512, 1.629, 21.697], [3.094, 3.833, 21.67], [2.353, 8.34, 21.714], [-3.757, 5.368, 21.685], [-1.957, 7.678, 21.67], [4.996, 6.419, 21.695], [-0.868, 3.264, 21.7], [0.693, 5.717, 21.722], [5.374, 4.323, 23.259], [-0.588, 1.295, 23.602], [1.132, 3.707, 23.642], [0.221, 7.966, 23.252], [-5.753, 4.925, 23.539], [-4.034, 7.322, 23.546], [2.815, 6.137, 23.353], [-3.17, 3.134, 23.292], [-1.492, 5.519, 23.256]]}}, {"contact_face": "(001)", "contact_strains_percent": [3.1, -2.8], "area_angstrom2": 83.7, "formula": "Ru46Si104Ta38", "electron_barrier_eV": 0.44, "hole_barrier_eV": 0.68, "interface_energy_J_per_m2": -0.12, "rough_electron_barriers_at_the_semiconductors_upper_and_lower_faces_from_the_field_in_its_middle_eV": [0.38, 0.5], "k_mesh": [4, 2, 1], "largest_force_eV_per_angstrom": 0.125, "relaxation_settled": true, "thickest_mixed_layer_angstrom": 2.0, "contact_atoms": 84, "contact_atoms_over_3.6_angstrom_from_the_semiconductors": 48, "structure_from_the_learned_potential": {"lattice_angstrom": [[3.846, 5.44, 0.0], [-11.539, 5.44, 0.0], [-2.922, -0.446, 39.913]], "species": ["Ta", "Ta", "Ta", "Ta", "Ta", "Ta", "Ta", "Ta", "Ta", "Ru", "Ru", "Ru", "Ru", "Ru", "Ru", "Ru", "Ru", "Ru", "Si", "Si", "Si", "Si", "Si", "Si", "Si", "Ta", "Si", "Ru", "Si", "Si", "Si", "Si", "Si", "Si", "Si", "Si", "Si", "Si", "Si", "Si", "Si", "Si", "Si", "Si", "Si", "Si", "Si", "Si", "Si", "Si", "Si", "Si", "Si", "Si", "Si", "Si", "Si", "Si", "Si", "Si", "Si", "Si", "Si", "Si", "Si", "Si", "Si", "Si", "Si", "Si", "Si", "Si", "Si", "Si", "Si", "Si", "Si", "Si", "Si", "Si", "Si", "Si", "Si", "Si", "Si", "Si", "Si", "Si", "Si", "Si", "Si", "Si", "Si", "Si", "Si", "Si", "Si", "Si", "Si", "Si", "Si", "Si", "Si", "Si", "Si", "Si", "Si", "Si", "Si", "Si", "Si", "Si", "Si", "Si", "Si", "Si", "Si", "Ta", "Si", "Si", "Si", "Si", "Si", "Si", "Si", "Ru", "Ru", "Ru", "Ru", "Ru", "Ru", "Ru", "Ru", "Ru", "Ta", "Ta", "Ta", "Ta", "Ta", "Ta", "Ta", "Ta", "Ta", "Ru", "Ru", "Ru", "Ru", "Ru", "Ru", "Ru", "Ru", "Ru", "Ta", "Ta", "Ta", "Ta", "Ta", "Ta", "Ta", "Ta", "Ta", "Ru", "Ru", "Ru", "Ru", "Ru", "Ru", "Ru", "Ru", "Ru", "Ta", "Ta", "Ta", "Ta", "Ta", "Ta", "Ta", "Ta", "Ta", "Ru", "Ru", "Ru", "Ru", "Ru", "Ru", "Ru", "Ru", "Ru"], "cartesian_positions_angstrom": [[-9.52, 7.675, -14.872], [-6.289, 6.939, -14.842], [2.307, 5.244, -14.839], [-5.943, 10.001, -14.816], [-0.984, 2.81, -14.882], [-3.125, 6.236, -14.805], [-6.621, 3.82, -14.736], [-0.435, 5.705, -14.75], [-3.813, 3.119, -14.757], [-7.68, 8.756, -13.278], [-8.045, 5.824, -13.274], [0.394, 0.854, -13.228], [1.266, 6.706, -12.843], [-4.596, 8.222, -13.15], [0.789, 3.74, -12.935], [-5.07, 5.249, -13.153], [-2.192, 4.184, -12.908], [-1.671, 7.934, -12.261], [-3.202, 6.229, -12.04], [-9.365, 7.454, -11.906], [2.682, 4.931, -11.871], [-0.621, 5.6, -11.872], [-6.355, 7.225, -11.843], [-0.898, 2.552, -11.702], [-7.047, 4.22, -11.718], [-9.792, 4.714, -11.472], [-3.933, 3.931, -11.302], [-7.855, 8.777, -10.445], [-1.899, 7.079, -9.832], [-9.411, 6.729, -9.62], [-1.778, 1.586, -9.677], [0.038, 5.73, -9.617], [-5.968, 6.688, -9.568], [-3.854, 5.56, -9.568], [-7.696, 5.089, -9.538], [0.014, 0.088, -9.474], [0.047, 4.189, -7.789], [-5.739, 2.77, -7.738], [1.913, 2.731, -7.729], [-7.683, 9.48, -7.674], [-5.824, 8.06, -7.643], [-3.819, 4.164, -7.663], [-1.874, 2.853, -7.712], [-7.739, 3.933, -7.569], [-5.793, 6.748, -5.722], [-1.881, 6.813, -5.81], [-9.636, 6.804, -5.784], [-1.904, 1.414, -5.806], [-7.73, 5.424, -5.754], [-3.824, 5.47, -5.735], [-11.556, 5.451, -5.76], [0.045, 5.456, -5.788], [-7.693, 4.08, -3.846], [-3.846, 4.08, -3.846], [-7.693, 9.519, -3.846], [0.0, 4.08, -3.846], [-5.77, 8.159, -3.846], [-5.77, 2.72, -3.846], [-9.616, 8.159, -3.846], [-1.923, 2.72, -3.846], [-5.77, 6.8, -1.923], [-1.923, 6.8, -1.923], [-9.616, 6.8, -1.923], [-1.923, 1.36, -1.923], [-7.693, 5.44, -1.923], [-3.846, 5.44, -1.923], [-11.539, 5.44, -1.923], [0.0, 5.44, -1.923], [-7.693, 4.08, 0.0], [-3.846, 4.08, 0.0], [-7.693, 9.519, 0.0], [0.0, 4.08, 0.0], [-5.77, 8.159, 0.0], [-5.77, 2.72, 0.0], [-9.616, 8.159, 0.0], [-1.923, 2.72, 0.0], [-5.77, 6.8, 1.923], [-1.923, 6.8, 1.923], [-9.616, 6.8, 1.923], [-1.923, 1.36, 1.923], [-7.693, 5.44, 1.923], [-3.846, 5.44, 1.923], [-11.539, 5.44, 1.923], [0.0, 5.44, 1.923], [-7.693, 4.08, 3.846], [-3.846, 4.08, 3.846], [-7.693, 9.519, 3.846], [0.0, 4.08, 3.846], [-5.77, 8.159, 3.846], [-5.77, 2.72, 3.846], [-9.616, 8.159, 3.846], [-1.923, 2.72, 3.846], [-5.797, 6.77, 5.739], [-1.896, 6.802, 5.744], [-9.656, 6.788, 5.788], [-1.896, 1.364, 5.762], [-7.736, 5.422, 5.808], [-3.833, 5.474, 5.745], [-11.557, 5.394, 5.801], [0.029, 5.451, 5.773], [-5.734, 2.817, 7.576], [-1.896, 2.778, 7.646], [-7.756, 9.428, 7.726], [-5.822, 8.095, 7.657], [-3.795, 4.134, 7.665], [-7.723, 4.007, 7.724], [0.028, 4.113, 7.721], [-9.661, 8.074, 7.776], [-1.934, 7.057, 9.527], [-5.801, 6.684, 9.545], [-9.666, 6.507, 9.576], [-3.733, 5.523, 9.573], [-1.92, 1.475, 9.571], [3.647, 5.291, 9.688], [-0.093, 5.555, 9.614], [-7.747, 5.146, 9.802], [-5.751, 8.314, 11.286], [-3.7, 2.113, 11.486], [-2.59, 8.03, 11.662], [2.735, 4.229, 11.662], [-0.913, 1.834, 11.81], [-0.29, 4.822, 11.842], [-3.369, 5.088, 11.858], [-9.07, 6.616, 11.835], [-6.49, 6.022, 11.998], [-7.989, 4.289, 12.227], [0.982, 3.037, 12.805], [-7.52, 8.051, 12.87], [-4.619, 6.971, 13.136], [-10.966, 5.513, 12.791], [-5.069, 3.992, 13.147], [-2.012, 3.499, 13.159], [-1.605, 6.418, 13.216], [1.452, 5.932, 13.236], [-5.889, 9.13, 14.704], [-9.27, 6.548, 14.697], [-6.581, 5.992, 14.763], [-3.058, 8.414, 14.702], [2.828, 3.995, 14.844], [-0.455, 1.538, 14.801], [-0.141, 4.534, 14.836], [-3.716, 2.219, 14.808], [-3.38, 5.287, 14.809], [0.948, 2.877, 16.679], [-10.989, 5.291, 16.702], [-7.569, 7.707, 16.666], [-2.014, 3.472, 16.267], [1.384, 5.901, 16.491], [-5.07, 4.065, 16.255], [-1.641, 6.503, 16.248], [-7.989, 4.669, 16.632], [-4.656, 7.096, 16.252], [-0.906, 1.798, 18.204], [2.638, 4.114, 18.208], [-9.256, 6.466, 18.214], [-3.844, 2.438, 18.202], [-0.579, 4.827, 18.2], [-2.798, 8.116, 18.222], [-3.321, 5.277, 18.224], [-5.734, 8.773, 18.207], [-6.045, 5.758, 18.211], [0.936, 2.873, 19.712], [-11.007, 5.284, 19.709], [-7.564, 7.697, 19.723], [-1.985, 3.472, 20.134], [1.351, 5.896, 19.737], [-5.034, 4.076, 20.166], [-1.6, 6.502, 20.153], [-7.983, 4.68, 19.768], [-4.642, 7.104, 20.155], [-0.594, 1.468, 21.643], [2.738, 4.003, 21.652], [-9.341, 6.575, 21.656], [-3.636, 2.161, 21.642], [-0.048, 4.562, 21.639], [-2.995, 8.414, 21.674], [-3.316, 5.288, 21.664], [-6.012, 9.105, 21.666], [-6.563, 6.008, 21.678], [0.962, 2.882, 23.591], [-10.973, 5.296, 23.619], [-7.528, 7.723, 23.62], [-1.995, 3.462, 23.185], [1.363, 5.884, 23.54], [-5.025, 4.066, 23.204], [-1.593, 6.487, 23.17], [-7.969, 4.693, 23.577], [-4.616, 7.107, 23.238]]}, "structure_relaxed_in_r2scan": {"lattice_angstrom": [[3.846, 5.44, 0.0], [-11.539, 5.44, 0.0], [-2.912, -0.362, 39.852]], "species": ["Ta", "Ta", "Ta", "Ta", "Ta", "Ta", "Ta", "Ta", "Ta", "Ru", "Ru", "Ru", "Ru", "Ru", "Ru", "Ru", "Ru", "Ru", "Si", "Si", "Si", "Si", "Si", "Si", "Si", "Ta", "Si", "Ru", "Si", "Si", "Si", "Si", "Si", "Si", "Si", "Si", "Si", "Si", "Si", "Si", "Si", "Si", "Si", "Si", "Si", "Si", "Si", "Si", "Si", "Si", "Si", "Si", "Si", "Si", "Si", "Si", "Si", "Si", "Si", "Si", "Si", "Si", "Si", "Si", "Si", "Si", "Si", "Si", "Si", "Si", "Si", "Si", "Si", "Si", "Si", "Si", "Si", "Si", "Si", "Si", "Si", "Si", "Si", "Si", "Si", "Si", "Si", "Si", "Si", "Si", "Si", "Si", "Si", "Si", "Si", "Si", "Si", "Si", "Si", "Si", "Si", "Si", "Si", "Si", "Si", "Si", "Si", "Si", "Si", "Si", "Si", "Si", "Si", "Si", "Si", "Si", "Si", "Ta", "Si", "Si", "Si", "Si", "Si", "Si", "Si", "Ru", "Ru", "Ru", "Ru", "Ru", "Ru", "Ru", "Ru", "Ru", "Ta", "Ta", "Ta", "Ta", "Ta", "Ta", "Ta", "Ta", "Ta", "Ru", "Ru", "Ru", "Ru", "Ru", "Ru", "Ru", "Ru", "Ru", "Ta", "Ta", "Ta", "Ta", "Ta", "Ta", "Ta", "Ta", "Ta", "Ru", "Ru", "Ru", "Ru", "Ru", "Ru", "Ru", "Ru", "Ru", "Ta", "Ta", "Ta", "Ta", "Ta", "Ta", "Ta", "Ta", "Ta", "Ru", "Ru", "Ru", "Ru", "Ru", "Ru", "Ru", "Ru", "Ru"], "cartesian_positions_angstrom": [[-9.435, 7.535, -14.919], [-6.244, 6.852, -14.961], [2.372, 5.174, -14.839], [-5.898, 9.892, -14.922], [-1.042, 2.722, -14.891], [-3.378, 6.204, -15.015], [-6.56, 3.845, -14.837], [-0.627, 5.786, -14.735], [-3.854, 3.215, -14.847], [-7.64, 8.706, -13.3], [-8.045, 5.789, -13.325], [0.461, 0.772, -13.221], [1.367, 6.552, -12.938], [-4.644, 8.274, -13.23], [0.834, 3.651, -13.108], [-5.142, 5.37, -12.959], [-2.183, 4.05, -12.911], [-1.574, 8.004, -12.298], [-2.966, 6.2, -12.407], [-9.337, 7.417, -11.949], [2.699, 4.842, -11.904], [-0.548, 5.497, -11.919], [-6.349, 7.189, -11.912], [-0.847, 2.446, -11.76], [-7.045, 4.2, -11.772], [-9.747, 4.678, -11.508], [-3.902, 4.069, -11.255], [-7.752, 8.722, -10.453], [-1.913, 7.115, -9.875], [-9.43, 6.701, -9.65], [-1.758, 1.551, -9.698], [0.007, 5.747, -9.652], [-5.986, 6.693, -9.55], [-3.833, 5.612, -9.505], [-7.695, 5.078, -9.554], [0.014, 0.039, -9.47], [0.045, 4.19, -7.823], [-5.745, 2.765, -7.752], [1.919, 2.724, -7.746], [-7.688, 9.482, -7.625], [-5.847, 8.053, -7.623], [-3.832, 4.175, -7.648], [-1.88, 2.847, -7.737], [-7.752, 3.926, -7.574], [-5.796, 6.734, -5.712], [-1.881, 6.813, -5.818], [-9.643, 6.81, -5.789], [-1.916, 1.426, -5.817], [-7.744, 5.418, -5.757], [-3.822, 5.462, -5.72], [-11.57, 5.466, -5.742], [0.044, 5.443, -5.804], [-7.693, 4.08, -3.846], [-3.846, 4.08, -3.846], [-7.693, 9.519, -3.846], [0.0, 4.08, -3.846], [-5.77, 8.159, -3.846], [-5.77, 2.72, -3.846], [-9.616, 8.159, -3.846], [-1.923, 2.72, -3.846], [-5.77, 6.8, -1.923], [-1.923, 6.8, -1.923], [-9.616, 6.8, -1.923], [-1.923, 1.36, -1.923], [-7.693, 5.44, -1.923], [-3.846, 5.44, -1.923], [-11.539, 5.44, -1.923], [0.0, 5.44, -1.923], [-7.693, 4.08, 0.0], [-3.846, 4.08, 0.0], [-7.693, 9.519, 0.0], [0.0, 4.08, 0.0], [-5.77, 8.159, 0.0], [-5.77, 2.72, 0.0], [-9.616, 8.159, 0.0], [-1.923, 2.72, 0.0], [-5.77, 6.8, 1.923], [-1.923, 6.8, 1.923], [-9.616, 6.8, 1.923], [-1.923, 1.36, 1.923], [-7.693, 5.44, 1.923], [-3.846, 5.44, 1.923], [-11.539, 5.44, 1.923], [0.0, 5.44, 1.923], [-7.693, 4.08, 3.846], [-3.846, 4.08, 3.846], [-7.693, 9.519, 3.846], [0.0, 4.08, 3.846], [-5.77, 8.159, 3.846], [-5.77, 2.72, 3.846], [-9.616, 8.159, 3.846], [-1.923, 2.72, 3.846], [-5.787, 6.778, 5.725], [-1.888, 6.806, 5.747], [-9.657, 6.8, 5.798], [-1.897, 1.364, 5.767], [-7.731, 5.436, 5.809], [-3.826, 5.475, 5.741], [-11.554, 5.397, 5.802], [0.027, 5.444, 5.779], [-5.728, 2.829, 7.57], [-1.908, 2.773, 7.662], [-7.749, 9.426, 7.714], [-5.802, 8.108, 7.624], [-3.792, 4.15, 7.666], [-7.707, 4.032, 7.73], [0.03, 4.1, 7.726], [-9.65, 8.062, 7.8], [-1.967, 7.074, 9.524], [-5.835, 6.7, 9.49], [-9.638, 6.492, 9.608], [-3.766, 5.55, 9.56], [-1.906, 1.434, 9.574], [3.676, 5.27, 9.694], [-0.126, 5.551, 9.612], [-7.724, 5.137, 9.835], [-5.776, 8.223, 11.261], [-3.731, 2.104, 11.457], [-2.63, 8.01, 11.703], [2.688, 4.274, 11.676], [-0.95, 1.856, 11.827], [-0.354, 4.832, 11.856], [-3.401, 5.095, 11.866], [-9.148, 6.639, 11.892], [-6.633, 6.039, 12.182], [-8.03, 4.236, 12.257], [0.901, 3.086, 12.814], [-7.552, 8.113, 12.862], [-4.604, 6.91, 13.071], [-11.086, 5.588, 12.849], [-5.034, 3.939, 13.157], [-2.08, 3.501, 13.157], [-1.594, 6.445, 13.224], [1.366, 5.977, 13.214], [-5.957, 9.123, 14.732], [-9.268, 6.594, 14.728], [-6.574, 6.018, 14.873], [-3.094, 8.429, 14.728], [2.792, 4.053, 14.872], [-0.469, 1.572, 14.818], [-0.203, 4.546, 14.864], [-3.726, 2.257, 14.874], [-3.383, 5.306, 14.83], [0.978, 2.915, 16.636], [-10.979, 5.317, 16.672], [-7.571, 7.736, 16.705], [-2.039, 3.497, 16.426], [1.387, 5.918, 16.478], [-5.09, 4.104, 16.272], [-1.65, 6.537, 16.274], [-8.024, 4.703, 16.607], [-4.657, 7.118, 16.268], [-0.818, 1.761, 18.153], [2.68, 4.121, 18.197], [-9.237, 6.477, 18.213], [-3.958, 2.415, 18.18], [-0.506, 4.875, 18.167], [-2.848, 8.234, 18.22], [-3.376, 5.386, 18.163], [-5.718, 8.768, 18.222], [-6.093, 5.798, 18.229], [0.942, 2.922, 19.661], [-11.008, 5.338, 19.716], [-7.591, 7.741, 19.9], [-2.043, 3.481, 19.782], [1.357, 5.918, 19.636], [-5.014, 4.086, 20.095], [-1.59, 6.52, 20.09], [-8.02, 4.712, 19.937], [-4.599, 7.112, 20.113], [-0.737, 1.666, 21.581], [2.557, 4.231, 21.577], [-9.544, 6.684, 21.562], [-3.517, 2.127, 21.599], [-0.182, 4.577, 21.586], [-2.866, 8.308, 21.607], [-3.216, 5.196, 21.615], [-6.03, 9.109, 21.559], [-6.362, 5.966, 21.556], [0.937, 2.923, 23.505], [-10.963, 5.338, 23.461], [-7.566, 7.76, 23.216], [-2.094, 3.509, 23.425], [1.336, 5.903, 23.522], [-5.034, 4.109, 23.179], [-1.623, 6.517, 23.219], [-8.029, 4.704, 23.104], [-4.612, 7.125, 23.172]]}}, {"contact_face": "(100)", "contact_strains_percent": [5.0, -3.4], "area_angstrom2": 83.7, "formula": "Ru42Si106Ta32", "electron_barrier_eV": 0.56, "hole_barrier_eV": 0.56, "interface_energy_J_per_m2": 0.05, "depth_of_the_deepest_atom_whose_bonding_differs_from_the_bulks_angstrom": 3.6, "k_mesh": [4, 4, 1], "largest_force_eV_per_angstrom": 0.118, "relaxation_settled": true, "thickest_mixed_layer_angstrom": 1.8, "contact_atoms": 74, "contact_atoms_over_3.6_angstrom_from_the_semiconductors": 40, "structure_from_the_learned_potential": {"lattice_angstrom": [[7.693, 5.44, 0.0], [-7.693, 5.44, 0.0], [2.238, -3.903, 38.243]], "species": ["Ru", "Ru", "Ru", "Ru", "Ru", "Ru", "Ru", "Ru", "Ta", "Ta", "Ta", "Ta", "Ta", "Ta", "Ta", "Ta", "Ru", "Ru", "Ru", "Ru", "Ru", "Ru", "Ru", "Ru", "Si", "Si", "Si", "Si", "Si", "Si", "Si", "Si", "Si", "Ru", "Si", "Si", "Si", "Si", "Si", "Si", "Si", "Si", "Si", "Si", "Si", "Si", "Si", "Si", "Si", "Si", "Si", "Si", "Si", "Si", "Si", "Si", "Si", "Si", "Si", "Si", "Si", "Si", "Si", "Si", "Si", "Si", "Si", "Si", "Si", "Si", "Si", "Si", "Si", "Si", "Si", "Si", "Si", "Si", "Si", "Si", "Si", "Si", "Si", "Si", "Si", "Si", "Si", "Si", "Si", "Si", "Si", "Si", "Si", "Si", "Si", "Si", "Si", "Si", "Si", "Si", "Si", "Si", "Si", "Si", "Si", "Si", "Si", "Si", "Si", "Si", "Si", "Si", "Si", "Si", "Si", "Si", "Si", "Si", "Si", "Si", "Si", "Si", "Ru", "Si", "Si", "Si", "Si", "Si", "Si", "Si", "Si", "Si", "Ru", "Ru", "Ru", "Ru", "Ru", "Ru", "Ru", "Ru", "Ta", "Ta", "Ta", "Ta", "Ta", "Ta", "Ta", "Ta", "Ru", "Ru", "Ru", "Ru", "Ru", "Ru", "Ru", "Ru", "Ta", "Ta", "Ta", "Ta", "Ta", "Ta", "Ta", "Ta", "Ru", "Ru", "Ru", "Ru", "Ru", "Ru", "Ru", "Ru", "Ta", "Ta", "Ta", "Ta", "Ta", "Ta", "Ta", "Ta"], "cartesian_positions_angstrom": [[3.051, 8.577, -16.272], [-1.731, 3.877, -16.216], [-0.863, 0.91, -16.187], [0.137, 7.97, -16.188], [1.99, 1.655, -16.17], [1.124, 4.669, -16.148], [4.002, 5.416, -16.116], [-2.823, 7.815, -16.079], [-3.896, 5.398, -15.004], [1.938, 6.76, -14.703], [-1.012, 6.042, -14.809], [-2.8, 2.132, -14.682], [0.891, 10.091, -14.904], [0.236, 2.802, -14.461], [3.044, 3.383, -14.306], [-1.837, 9.609, -14.271], [2.959, 8.783, -13.282], [-0.98, 1.029, -13.277], [3.774, 5.828, -13.19], [-5.661, 6.286, -13.291], [0.93, 4.987, -13.148], [-1.911, 4.13, -13.15], [-2.77, 7.119, -13.177], [0.099, 7.904, -13.125], [0.336, 10.175, -12.176], [-0.948, 6.038, -11.984], [-2.837, 2.169, -11.915], [-3.893, 5.21, -12.0], [1.997, 7.039, -11.877], [3.953, 3.8, -11.869], [1.749, 2.757, -11.813], [-1.509, 8.413, -11.327], [-0.437, 3.671, -11.241], [5.629, 5.35, -11.038], [-1.514, 1.9, -9.842], [0.053, 10.845, -9.786], [1.867, 1.515, -9.704], [-3.855, 5.642, -9.673], [1.953, 6.561, -9.593], [-0.068, 5.355, -9.517], [3.861, 5.185, -9.572], [-1.856, 6.893, -9.506], [1.945, 8.138, -7.791], [-3.864, 4.133, -7.81], [0.046, 9.55, -7.766], [-1.943, 2.767, -7.701], [1.87, 2.717, -7.673], [-0.026, 4.087, -7.559], [-1.866, 8.197, -7.588], [3.842, 3.985, -7.601], [1.943, 6.839, -5.796], [-1.918, 6.786, -5.736], [-1.925, 1.351, -5.8], [1.922, 1.348, -5.764], [-3.852, 5.423, -5.803], [0.014, -0.009, -5.797], [0.02, 5.485, -5.712], [3.839, 5.446, -5.761], [-3.846, 4.08, -3.846], [0.0, 9.519, -3.846], [0.0, 4.08, -3.846], [3.846, 4.08, -3.846], [-1.923, 8.159, -3.846], [1.923, 2.72, -3.846], [1.923, 8.159, -3.846], [-1.923, 2.72, -3.846], [-1.923, 6.8, -1.923], [1.923, 1.36, -1.923], [1.923, 6.8, -1.923], [-1.923, 1.36, -1.923], [-7.693, 5.44, -1.923], [3.846, 5.44, -1.923], [-3.846, 5.44, -1.923], [0.0, 5.44, -1.923], [0.0, 9.519, 0.0], [3.846, 4.08, 0.0], [-3.846, 4.08, 0.0], [0.0, 4.08, 0.0], [1.923, 2.72, 0.0], [-1.923, 2.72, 0.0], [-1.923, 8.159, 0.0], [1.923, 8.159, 0.0], [1.923, 1.36, 1.923], [-1.923, 1.36, 1.923], [-1.923, 6.8, 1.923], [1.923, 6.8, 1.923], [3.846, 5.44, 1.923], [0.0, 5.44, 1.923], [-7.693, 5.44, 1.923], [-3.846, 5.44, 1.923], [3.846, 4.08, 3.846], [0.0, 4.08, 3.846], [0.0, 9.519, 3.846], [-3.846, 4.08, 3.846], [-1.923, 2.72, 3.846], [1.923, 8.159, 3.846], [1.923, 2.72, 3.846], [-1.923, 8.159, 3.846], [-1.934, 1.384, 5.787], [1.913, 6.775, 5.712], [1.925, 1.351, 5.795], [-1.917, 6.777, 5.762], [-0.008, 5.412, 5.786], [-3.832, 5.415, 5.871], [3.838, 5.464, 5.718], [-0.003, 0.026, 5.746], [3.804, 4.0, 7.52], [1.965, 8.169, 7.564], [-1.911, 8.217, 7.603], [0.04, 9.498, 7.607], [1.873, 2.709, 7.725], [-0.026, 4.101, 7.757], [-1.934, 2.712, 7.783], [-3.851, 4.085, 7.916], [1.982, 6.775, 9.422], [3.764, 5.232, 9.46], [5.722, 6.538, 9.52], [-0.034, 5.636, 9.566], [0.057, 10.744, 9.583], [-1.863, 7.119, 9.648], [1.776, 1.471, 9.751], [-3.794, 5.807, 9.966], [-3.117, 3.545, 10.296], [2.465, 8.406, 11.098], [3.621, 3.736, 11.337], [0.424, 9.522, 11.628], [0.824, 2.564, 11.659], [-1.784, 8.423, 11.703], [-1.833, 1.696, 11.792], [0.085, 5.322, 11.865], [3.007, 6.144, 11.922], [-3.395, 4.907, 12.174], [-4.76, 6.94, 12.212], [0.043, 0.628, 12.991], [4.894, 5.118, 13.036], [1.188, 7.256, 13.084], [2.001, 4.297, 13.062], [-1.685, 6.456, 13.1], [-3.655, 2.603, 13.066], [-0.861, 3.504, 13.169], [-5.629, 4.406, 14.001], [-0.67, 9.008, 14.094], [-3.517, 8.228, 14.181], [1.234, 2.222, 14.486], [-1.769, 1.421, 14.702], [2.967, 6.184, 14.793], [-2.92, 4.844, 14.714], [0.046, 5.51, 14.792], [1.194, 7.94, 15.886], [-7.354, 5.567, 15.935], [5.179, 4.693, 15.955], [-1.683, 7.189, 15.951], [2.297, 4.001, 16.074], [-3.536, 2.765, 16.077], [-4.578, 6.511, 15.98], [-0.6, 3.309, 16.13], [-1.654, 1.428, 17.767], [-2.244, 5.014, 17.39], [-5.225, 4.337, 17.234], [1.196, 2.121, 17.682], [0.636, 5.721, 17.543], [-3.503, 8.271, 17.499], [3.32, 6.231, 17.69], [-0.549, 9.022, 17.391], [5.314, 4.622, 19.029], [-3.446, 3.205, 19.009], [1.385, 7.895, 18.969], [-7.184, 5.376, 18.996], [-0.536, 3.872, 19.109], [-4.332, 6.202, 18.986], [2.407, 4.067, 19.088], [-1.447, 6.981, 19.02], [-1.533, 1.574, 20.487], [-2.338, 5.019, 20.604], [-5.287, 4.287, 20.528], [1.179, 2.135, 20.557], [0.743, 5.728, 20.688], [-3.511, 8.161, 20.539], [3.493, 6.362, 20.493], [-0.523, 8.903, 20.521]]}, "structure_relaxed_in_r2scan": {"lattice_angstrom": [[7.693, 5.44, 0.0], [-7.693, 5.44, 0.0], [2.219, -3.861, 38.308]], "species": ["Ru", "Ru", "Ru", "Ru", "Ru", "Ru", "Ru", "Ru", "Ta", "Ta", "Ta", "Ta", "Ta", "Ta", "Ta", "Ta", "Ru", "Ru", "Ru", "Ru", "Ru", "Ru", "Ru", "Ru", "Si", "Si", "Si", "Si", "Si", "Si", "Si", "Si", "Si", "Ru", "Si", "Si", "Si", "Si", "Si", "Si", "Si", "Si", "Si", "Si", "Si", "Si", "Si", "Si", "Si", "Si", "Si", "Si", "Si", "Si", "Si", "Si", "Si", "Si", "Si", "Si", "Si", "Si", "Si", "Si", "Si", "Si", "Si", "Si", "Si", "Si", "Si", "Si", "Si", "Si", "Si", "Si", "Si", "Si", "Si", "Si", "Si", "Si", "Si", "Si", "Si", "Si", "Si", "Si", "Si", "Si", "Si", "Si", "Si", "Si", "Si", "Si", "Si", "Si", "Si", "Si", "Si", "Si", "Si", "Si", "Si", "Si", "Si", "Si", "Si", "Si", "Si", "Si", "Si", "Si", "Si", "Si", "Si", "Si", "Si", "Si", "Si", "Si", "Ru", "Si", "Si", "Si", "Si", "Si", "Si", "Si", "Si", "Si", "Ru", "Ru", "Ru", "Ru", "Ru", "Ru", "Ru", "Ru", "Ta", "Ta", "Ta", "Ta", "Ta", "Ta", "Ta", "Ta", "Ru", "Ru", "Ru", "Ru", "Ru", "Ru", "Ru", "Ru", "Ta", "Ta", "Ta", "Ta", "Ta", "Ta", "Ta", "Ta", "Ru", "Ru", "Ru", "Ru", "Ru", "Ru", "Ru", "Ru", "Ta", "Ta", "Ta", "Ta", "Ta", "Ta", "Ta", "Ta"], "cartesian_positions_angstrom": [[3.002, 8.567, -16.272], [-1.775, 3.925, -16.236], [-0.926, 0.893, -16.163], [0.107, 7.95, -16.23], [1.937, 1.649, -16.142], [1.052, 4.72, -16.186], [3.951, 5.448, -16.116], [-2.865, 7.795, -16.11], [-3.94, 5.404, -14.953], [1.917, 6.772, -14.699], [-1.055, 6.068, -14.826], [-2.827, 2.157, -14.686], [0.928, 10.096, -14.922], [0.217, 2.808, -14.51], [3.074, 3.421, -14.378], [-1.809, 9.667, -14.331], [2.957, 8.758, -13.202], [-1.023, 1.084, -13.239], [3.758, 5.841, -13.168], [-5.685, 6.268, -13.161], [0.903, 4.968, -13.149], [-1.926, 4.153, -13.129], [-2.787, 7.151, -13.121], [0.074, 7.913, -13.104], [0.278, 10.161, -12.23], [-0.941, 6.038, -12.006], [-2.888, 2.22, -11.891], [-3.832, 5.205, -11.962], [1.982, 7.01, -11.871], [4.0, 3.766, -11.905], [1.752, 2.866, -11.853], [-1.488, 8.366, -11.287], [-0.477, 3.697, -11.228], [5.639, 5.299, -11.074], [-1.589, 1.908, -9.86], [-0.002, 10.892, -9.755], [1.874, 1.48, -9.795], [-3.827, 5.638, -9.655], [1.938, 6.545, -9.595], [-0.096, 5.352, -9.484], [3.843, 5.148, -9.604], [-1.856, 6.913, -9.448], [1.933, 8.139, -7.794], [-3.872, 4.129, -7.796], [0.041, 9.572, -7.753], [-1.96, 2.753, -7.694], [1.876, 2.69, -7.73], [-0.026, 4.056, -7.554], [-1.859, 8.208, -7.537], [3.84, 3.98, -7.616], [1.935, 6.838, -5.802], [-1.922, 6.769, -5.717], [-1.928, 1.341, -5.794], [1.922, 1.36, -5.78], [-3.863, 5.421, -5.8], [0.022, -0.001, -5.785], [0.022, 5.472, -5.716], [3.829, 5.443, -5.769], [-3.846, 4.08, -3.846], [0.0, 9.519, -3.846], [0.0, 4.08, -3.846], [3.846, 4.08, -3.846], [-1.923, 8.159, -3.846], [1.923, 2.72, -3.846], [1.923, 8.159, -3.846], [-1.923, 2.72, -3.846], [-1.923, 6.8, -1.923], [1.923, 1.36, -1.923], [1.923, 6.8, -1.923], [-1.923, 1.36, -1.923], [-7.693, 5.44, -1.923], [3.846, 5.44, -1.923], [-3.846, 5.44, -1.923], [0.0, 5.44, -1.923], [0.0, 9.519, 0.0], [3.846, 4.08, 0.0], [-3.846, 4.08, 0.0], [0.0, 4.08, 0.0], [1.923, 2.72, 0.0], [-1.923, 2.72, 0.0], [-1.923, 8.159, 0.0], [1.923, 8.159, 0.0], [1.923, 1.36, 1.923], [-1.923, 1.36, 1.923], [-1.923, 6.8, 1.923], [1.923, 6.8, 1.923], [3.846, 5.44, 1.923], [0.0, 5.44, 1.923], [-7.693, 5.44, 1.923], [-3.846, 5.44, 1.923], [3.846, 4.08, 3.846], [0.0, 4.08, 3.846], [0.0, 9.519, 3.846], [-3.846, 4.08, 3.846], [-1.923, 2.72, 3.846], [1.923, 8.159, 3.846], [1.923, 2.72, 3.846], [-1.923, 8.159, 3.846], [-1.926, 1.396, 5.795], [1.908, 6.793, 5.739], [1.913, 1.344, 5.772], [-1.923, 6.788, 5.77], [-0.018, 5.423, 5.787], [-3.832, 5.418, 5.833], [3.843, 5.478, 5.713], [-0.006, 0.007, 5.767], [3.805, 3.993, 7.5], [1.962, 8.204, 7.601], [-1.917, 8.197, 7.642], [0.014, 9.521, 7.68], [1.868, 2.71, 7.67], [-0.026, 4.111, 7.77], [-1.943, 2.726, 7.784], [-3.858, 4.14, 7.895], [2.021, 6.77, 9.443], [3.744, 5.149, 9.468], [5.631, 6.554, 9.521], [-0.025, 5.657, 9.577], [0.012, 10.809, 9.658], [-1.904, 7.108, 9.723], [1.781, 1.495, 9.693], [-3.835, 5.732, 9.798], [-3.088, 3.528, 10.364], [2.466, 8.43, 11.12], [3.573, 3.727, 11.399], [0.406, 9.542, 11.69], [0.986, 2.551, 11.69], [-1.832, 8.474, 11.771], [-1.866, 1.72, 11.789], [0.104, 5.399, 11.886], [2.957, 6.212, 11.975], [-3.303, 4.961, 12.167], [-4.714, 6.904, 12.772], [-0.008, 0.703, 12.972], [4.848, 5.215, 13.054], [1.158, 7.329, 13.134], [1.992, 4.363, 13.09], [-1.678, 6.494, 13.118], [-3.661, 2.7, 13.079], [-0.858, 3.531, 13.076], [-5.638, 4.461, 14.123], [-0.664, 9.116, 14.163], [-3.489, 8.407, 14.326], [1.153, 2.304, 14.536], [-1.794, 1.533, 14.714], [2.933, 6.243, 14.83], [-2.91, 4.838, 14.738], [0.014, 5.519, 14.798], [1.132, 7.957, 15.976], [-7.441, 5.643, 15.972], [5.09, 4.879, 16.062], [-1.755, 7.222, 15.984], [2.241, 4.072, 16.122], [-3.567, 2.822, 16.145], [-4.651, 6.521, 15.921], [-0.655, 3.403, 16.182], [-1.758, 1.497, 17.86], [-2.33, 5.085, 17.481], [-5.312, 4.379, 17.321], [1.124, 2.171, 17.673], [0.547, 5.775, 17.587], [-3.553, 8.322, 17.503], [3.193, 6.267, 17.77], [-0.618, 9.079, 17.442], [5.233, 4.666, 19.083], [-3.54, 3.256, 19.065], [1.295, 7.924, 19.043], [-7.273, 5.454, 19.039], [-0.637, 3.882, 19.148], [-4.455, 6.304, 19.021], [2.338, 4.036, 19.106], [-1.538, 7.038, 19.081], [-1.646, 1.585, 20.595], [-2.409, 5.066, 20.664], [-5.358, 4.324, 20.587], [1.04, 2.196, 20.592], [0.662, 5.742, 20.714], [-3.571, 8.214, 20.579], [3.394, 6.406, 20.54], [-0.593, 8.986, 20.575]]}}, {"contact_face": "(100)", "contact_strains_percent": [3.1, -1.6], "area_angstrom2": 62.8, "formula": "Ru31Si86Ta24", "electron_barrier_eV": 0.61, "hole_barrier_eV": 0.51, "interface_energy_J_per_m2": 0.3, "k_mesh": [4, 4, 1], "largest_force_eV_per_angstrom": 0.176, "relaxation_settled": true, "thickest_mixed_layer_angstrom": 0.9, "contact_atoms": 55, "contact_atoms_over_3.6_angstrom_from_the_semiconductors": 31, "structure_from_the_learned_potential": {"lattice_angstrom": [[3.846, 5.44, 0.0], [-7.693, 5.44, 0.0], [-4.631, -0.705, 40.505]], "species": ["Ru", "Ru", "Ru", "Ru", "Ru", "Ru", "Ta", "Ta", "Ta", "Ta", "Ta", "Ta", "Ru", "Ru", "Ru", "Ru", "Ru", "Ru", "Si", "Si", "Si", "Si", "Si", "Si", "Si", "Ru", "Si", "Si", "Si", "Si", "Si", "Si", "Si", "Si", "Si", "Si", "Si", "Si", "Si", "Si", "Si", "Si", "Si", "Si", "Si", "Si", "Si", "Si", "Si", "Si", "Si", "Si", "Si", "Si", "Si", "Si", "Si", "Si", "Si", "Si", "Si", "Si", "Si", "Si", "Si", "Si", "Si", "Si", "Si", "Si", "Si", "Si", "Si", "Si", "Si", "Si", "Si", "Si", "Si", "Si", "Si", "Si", "Si", "Si", "Si", "Si", "Si", "Si", "Si", "Si", "Si", "Si", "Si", "Si", "Si", "Si", "Si", "Si", "Si", "Si", "Si", "Si", "Si", "Si", "Si", "Ru", "Ru", "Ru", "Ru", "Ru", "Ru", "Ta", "Ta", "Ta", "Ta", "Ta", "Ta", "Ru", "Ru", "Ru", "Ru", "Ru", "Ru", "Ta", "Ta", "Ta", "Ta", "Ta", "Ta", "Ru", "Ru", "Ru", "Ru", "Ru", "Ru", "Ta", "Ta", "Ta", "Ta", "Ta", "Ta"], "cartesian_positions_angstrom": [[-4.284, 6.537, -18.288], [-2.576, 8.964, -18.279], [-1.692, 4.719, -18.258], [0.86, 2.898, -18.257], [2.58, 5.332, -18.252], [0.007, 7.134, -18.235], [-4.11, 4.134, -16.866], [-1.588, 2.354, -16.884], [-6.629, 5.953, -16.786], [-2.141, 6.839, -16.641], [-4.693, 8.655, -16.52], [0.436, 5.014, -16.467], [0.525, 2.596, -15.34], [2.766, 5.732, -15.328], [-4.441, 6.276, -15.332], [-2.344, 9.256, -15.312], [-1.984, 4.416, -15.271], [0.164, 7.452, -15.216], [1.877, 4.001, -14.074], [-4.08, 4.226, -13.966], [-2.121, 6.9, -13.965], [-1.576, 2.297, -13.94], [-0.251, 5.365, -13.766], [-5.958, 6.938, -13.506], [-3.492, 10.493, -13.501], [-3.946, 8.146, -13.155], [-3.901, 3.916, -11.632], [-1.819, 2.795, -11.626], [0.051, 4.252, -11.611], [-1.992, 7.998, -11.54], [1.946, 2.798, -11.42], [-3.729, 9.588, -11.274], [-3.886, 5.36, -9.717], [-1.894, 1.445, -9.676], [0.045, 5.506, -9.635], [-1.965, 6.708, -9.612], [-5.732, 6.812, -9.562], [0.007, 0.103, -9.469], [-1.939, 8.123, -7.709], [0.032, 4.109, -7.719], [-3.872, 4.059, -7.74], [-1.906, 2.762, -7.721], [1.941, 2.732, -7.655], [-3.833, 9.52, -7.633], [-1.928, 6.788, -5.771], [-5.759, 6.797, -5.754], [-1.919, 1.381, -5.791], [-3.851, 5.42, -5.795], [0.003, 0.019, -5.742], [0.009, 5.448, -5.777], [-3.846, 4.08, -3.846], [-3.846, 9.519, -3.846], [0.0, 4.08, -3.846], [-1.923, 8.159, -3.846], [1.923, 2.72, -3.846], [-1.923, 2.72, -3.846], [-1.923, 6.8, -1.923], [-5.77, 6.8, -1.923], [-1.923, 1.36, -1.923], [-3.846, 5.44, -1.923], [0.0, 0.0, -1.923], [0.0, 5.44, -1.923], [-3.846, 4.08, 0.0], [-3.846, 9.519, 0.0], [0.0, 4.08, 0.0], [-1.923, 8.159, 0.0], [1.923, 2.72, 0.0], [-1.923, 2.72, 0.0], [-1.923, 6.8, 1.923], [-5.77, 6.8, 1.923], [-1.923, 1.36, 1.923], [-3.846, 5.44, 1.923], [0.0, 0.0, 1.923], [0.0, 5.44, 1.923], [-3.846, 4.08, 3.846], [-3.846, 9.519, 3.846], [0.0, 4.08, 3.846], [-1.923, 8.159, 3.846], [1.923, 2.72, 3.846], [-1.923, 2.72, 3.846], [-1.944, 6.775, 5.796], [-5.783, 6.801, 5.74], [-1.9, 1.374, 5.778], [-3.878, 5.421, 5.778], [0.007, -0.006, 5.743], [0.012, 5.46, 5.797], [-3.85, 9.487, 7.634], [-3.885, 3.997, 7.666], [1.914, 2.742, 7.634], [-1.898, 2.794, 7.668], [0.021, 4.152, 7.774], [-1.956, 8.078, 7.775], [-0.042, 0.085, 9.42], [-5.74, 6.701, 9.418], [-3.934, 5.214, 9.63], [-1.848, 1.572, 9.631], [0.174, 5.531, 9.763], [-2.108, 6.692, 9.761], [-4.042, 9.93, 11.471], [-5.59, 7.737, 11.47], [1.176, 4.537, 11.795], [-3.113, 7.688, 11.793], [-4.174, 4.373, 11.89], [-1.603, 2.41, 11.893], [-0.97, 6.113, 11.983], [-2.407, 9.48, 13.242], [0.468, 2.742, 13.247], [0.136, 7.704, 13.262], [-2.072, 4.512, 13.26], [2.655, 5.814, 13.278], [-4.593, 6.409, 13.274], [-4.813, 8.831, 14.361], [0.309, 5.194, 14.342], [-2.246, 7.03, 14.348], [-6.738, 6.112, 14.823], [-4.16, 4.309, 14.867], [-1.62, 2.475, 14.888], [-2.69, 9.143, 16.151], [0.758, 3.088, 16.158], [2.455, 5.49, 16.18], [-0.128, 7.326, 16.174], [-1.828, 4.911, 16.174], [-4.401, 6.719, 16.178], [-4.134, 4.274, 17.7], [-2.266, 7.036, 17.686], [-6.779, 6.144, 17.675], [-4.803, 8.827, 17.706], [-1.619, 2.496, 17.705], [0.312, 5.208, 17.657], [-1.83, 4.886, 19.236], [-0.098, 7.334, 19.232], [-4.472, 6.605, 19.221], [-2.601, 9.258, 19.203], [0.705, 3.077, 19.22], [2.449, 5.549, 19.223], [-4.159, 4.296, 20.61], [-2.281, 7.052, 20.809], [-6.777, 6.148, 20.587], [-4.79, 8.822, 20.829], [-1.638, 2.512, 20.552], [0.313, 5.208, 20.86]]}, "structure_relaxed_in_r2scan": {"lattice_angstrom": [[3.846, 5.44, 0.0], [-7.693, 5.44, 0.0], [-4.527, -0.753, 40.562]], "species": ["Ru", "Ru", "Ru", "Ru", "Ru", "Ru", "Ta", "Ta", "Ta", "Ta", "Ta", "Ta", "Ru", "Ru", "Ru", "Ru", "Ru", "Ru", "Si", "Si", "Si", "Si", "Si", "Si", "Si", "Ru", "Si", "Si", "Si", "Si", "Si", "Si", "Si", "Si", "Si", "Si", "Si", "Si", "Si", "Si", "Si", "Si", "Si", "Si", "Si", "Si", "Si", "Si", "Si", "Si", "Si", "Si", "Si", "Si", "Si", "Si", "Si", "Si", "Si", "Si", "Si", "Si", "Si", "Si", "Si", "Si", "Si", "Si", "Si", "Si", "Si", "Si", "Si", "Si", "Si", "Si", "Si", "Si", "Si", "Si", "Si", "Si", "Si", "Si", "Si", "Si", "Si", "Si", "Si", "Si", "Si", "Si", "Si", "Si", "Si", "Si", "Si", "Si", "Si", "Si", "Si", "Si", "Si", "Si", "Si", "Ru", "Ru", "Ru", "Ru", "Ru", "Ru", "Ta", "Ta", "Ta", "Ta", "Ta", "Ta", "Ru", "Ru", "Ru", "Ru", "Ru", "Ru", "Ta", "Ta", "Ta", "Ta", "Ta", "Ta", "Ru", "Ru", "Ru", "Ru", "Ru", "Ru", "Ta", "Ta", "Ta", "Ta", "Ta", "Ta"], "cartesian_positions_angstrom": [[-4.328, 6.559, -18.28], [-2.631, 8.971, -18.288], [-1.832, 4.657, -18.254], [0.785, 2.948, -18.256], [2.484, 5.346, -18.255], [0.005, 7.268, -18.246], [-4.138, 4.182, -16.824], [-1.597, 2.347, -16.841], [-6.668, 5.967, -16.851], [-2.186, 6.869, -16.678], [-4.734, 8.676, -16.533], [0.39, 5.028, -16.495], [0.515, 2.564, -15.294], [2.77, 5.738, -15.289], [-4.458, 6.286, -15.286], [-2.361, 9.306, -15.296], [-2.004, 4.398, -15.204], [0.089, 7.498, -15.163], [1.832, 4.02, -14.086], [-4.11, 4.251, -13.938], [-2.153, 6.971, -14.002], [-1.618, 2.302, -13.936], [-0.291, 5.415, -13.782], [-5.957, 6.942, -13.443], [-3.462, 10.521, -13.481], [-3.971, 8.227, -13.167], [-3.939, 3.899, -11.621], [-1.84, 2.8, -11.634], [0.036, 4.258, -11.614], [-2.004, 7.95, -11.526], [1.921, 2.817, -11.369], [-3.745, 9.469, -11.174], [-3.907, 5.342, -9.704], [-1.901, 1.438, -9.682], [0.04, 5.496, -9.628], [-1.98, 6.677, -9.598], [-5.739, 6.811, -9.544], [0.002, 0.106, -9.478], [-1.954, 8.108, -7.709], [0.026, 4.094, -7.721], [-3.885, 4.048, -7.737], [-1.919, 2.755, -7.731], [1.939, 2.724, -7.643], [-3.84, 9.518, -7.643], [-1.934, 6.783, -5.768], [-5.764, 6.79, -5.745], [-1.923, 1.383, -5.792], [-3.856, 5.414, -5.791], [-0.002, 0.014, -5.746], [0.006, 5.442, -5.782], [-3.846, 4.08, -3.846], [-3.846, 9.519, -3.846], [0.0, 4.08, -3.846], [-1.923, 8.159, -3.846], [1.923, 2.72, -3.846], [-1.923, 2.72, -3.846], [-1.923, 6.8, -1.923], [-5.77, 6.8, -1.923], [-1.923, 1.36, -1.923], [-3.846, 5.44, -1.923], [0.0, 0.0, -1.923], [0.0, 5.44, -1.923], [-3.846, 4.08, 0.0], [-3.846, 9.519, 0.0], [0.0, 4.08, 0.0], [-1.923, 8.159, 0.0], [1.923, 2.72, 0.0], [-1.923, 2.72, 0.0], [-1.923, 6.8, 1.923], [-5.77, 6.8, 1.923], [-1.923, 1.36, 1.923], [-3.846, 5.44, 1.923], [0.0, 0.0, 1.923], [0.0, 5.44, 1.923], [-3.846, 4.08, 3.846], [-3.846, 9.519, 3.846], [0.0, 4.08, 3.846], [-1.923, 8.159, 3.846], [1.923, 2.72, 3.846], [-1.923, 2.72, 3.846], [-1.944, 6.771, 5.79], [-5.781, 6.807, 5.744], [-1.894, 1.376, 5.777], [-3.88, 5.418, 5.782], [0.008, -0.008, 5.744], [0.016, 5.46, 5.795], [-3.845, 9.492, 7.63], [-3.884, 3.999, 7.664], [1.922, 2.745, 7.631], [-1.892, 2.794, 7.661], [0.027, 4.152, 7.761], [-1.956, 8.078, 7.758], [-0.039, 0.083, 9.422], [-5.727, 6.716, 9.423], [-3.92, 5.21, 9.641], [-1.852, 1.584, 9.636], [0.176, 5.537, 9.754], [-2.105, 6.705, 9.758], [-4.025, 9.974, 11.498], [-5.599, 7.713, 11.496], [1.185, 4.55, 11.788], [-3.108, 7.693, 11.807], [-4.197, 4.374, 11.88], [-1.578, 2.43, 11.869], [-0.972, 6.131, 12.01], [-2.394, 9.496, 13.227], [0.464, 2.761, 13.221], [0.144, 7.746, 13.23], [-2.094, 4.521, 13.232], [2.642, 5.847, 13.266], [-4.584, 6.394, 13.267], [-4.81, 8.838, 14.414], [0.332, 5.2, 14.379], [-2.264, 7.046, 14.383], [-6.715, 6.109, 14.87], [-4.193, 4.33, 14.858], [-1.61, 2.493, 14.776], [-2.699, 9.11, 16.18], [0.712, 3.092, 16.172], [2.458, 5.558, 16.196], [-0.06, 7.377, 16.192], [-1.853, 4.849, 16.191], [-4.38, 6.744, 16.197], [-4.282, 4.378, 17.725], [-2.24, 7.017, 17.693], [-6.661, 6.066, 17.692], [-4.82, 8.845, 17.701], [-1.583, 2.472, 17.683], [0.306, 5.216, 17.702], [-1.927, 4.741, 19.233], [0.016, 7.476, 19.233], [-4.385, 6.714, 19.268], [-2.664, 9.142, 19.263], [0.634, 2.968, 19.225], [2.538, 5.658, 19.236], [-4.223, 4.342, 20.701], [-2.137, 6.947, 20.826], [-6.669, 6.075, 20.639], [-4.906, 8.909, 20.833], [-1.606, 2.49, 20.764], [0.309, 5.215, 20.884]]}}], "notes_on_the_results": {"notes": ["in 2 of its 4 cells the two crystals have mixed, so the interface isn't abrupt: the barrier there is that of the mixed layer found, and not of the contact's own crystal and face, and the interface energy includes the heat of that reaction, as far as this thin cell and short search let it go", "the search could add or remove atoms at the chemical potentials given, as if from a reservoir, and the interface energy includes what that gained; had the two crystals been their only source, with pure elements left over, the same cells would give 0.30 J/m², or less if those elements reacted in turn", "the learned potential has this contact's own cell up to 4% from r²SCAN's, so its choice of cells, and the strain energy that the interface energy rests on, are less sure"]}, "run_times": ["structure search with the learned potential PET-MAD, 10 runs (89 to 189 atoms): 303 to 993 s each on 16 vCPUs (AMD EPYC, Intel Xeon).", "r²SCAN relaxation in our DFT code, 4 runs (141 to 189 atoms): 364 to 1,210 s each on 16 vCPUs (AMD EPYC, Intel Xeon).", "r²SCAN single point in our DFT code (189 atoms): 413 s on 60 vCPUs (AMD EPYC).", "r²SCAN single point in our DFT code, 3 runs (141 to 188 atoms): 144 to 306 s each on 16 vCPUs (AMD EPYC, Intel Xeon)."]}